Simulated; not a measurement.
{"formula": "RhPtCu6", "space_group": "P4/mmm", "property": "relaxed structure and formation energy", "method": {"name": "r²SCAN", "program": "dft", "known_error": "On alloys and other crystals with few anions or none in our tests, it missed measured formation enthalpies by 0.05 eV per atom and volumes by 1.5% on average. Its competing phases and elements may have used any of our builds. Put on one zero, their energies agreed within 0.13 meV per atom in nine of ten, but about one magnetic run in fifty ended in another state."}, "notes": ["A learned potential took the relaxation's first steps, and DFT finished it. No distortion of lower symmetry was looked for, except any that an order of spins or orbitals brings, so the crystal may be unstable against one.", "The values with spin–orbit coupling rest on a further run, with no atom moved. All the others leave it out.", "The hull is built from a list of measured and predicted phases of these elements, in the same method. Most of those were relaxed by a learned potential and then loosely by DFT, which in a few left the potential's cell as it was.", "In our tests the cohesive energies of 22 transition metals missed by 0.4 eV per atom on average, and a compound carries its elements' errors in proportion.", "The states at the Fermi level are averaged over about 0.1 eV.", "A label such as Cu1 counts that element's sites, in the structure's order.", "The formation energy is relative to fcc Rh, fcc Pt and fcc Cu.", "Our list of phases has no other structure of this formula, so none was compared."], "values": {"formation_energy_eV_per_atom": -0.055, "energy_above_hull_meV_per_atom": 31, "cohesive_energy_eV_per_atom": 4.37, "band_gap_eV": 0.0, "states_at_fermi_level_per_eV_per_atom": 0.66, "unenhanced_sommerfeld_coefficient_mJ_per_K2_per_mol_of_atoms": 1.57, "density_g_per_cm3": 11.45, "volume_Å3_per_atom": 12.32, "magnetic_order": "none", "formation_energy_with_spin_orbit_eV_per_atom": -0.05, "band_gap_with_spin_orbit_eV": 0.0, "states_at_fermi_level_with_spin_orbit_per_eV_per_atom": 0.67, "dimensions_of_bonding": 3, "is_polar": false, "nearest_neighbours_Å": {"Cu–Cu": 2.58, "Rh–Cu": 2.58, "Pt–Cu": 2.59}, "neighbours": {"Rh": "12 Cu (8 at 2.58 and 4 at 2.59 Å) [cuboctahedron]", "Pt": "12 Cu (4 at 2.59 and 8 at 2.60 Å) [cuboctahedron]", "Cu1": "8 Cu at 2.58 Å and 4 Rh at 2.59 Å [cuboctahedron]", "Cu2": "4 Pt at 2.59 Å and 8 Cu at 2.60 Å [cuboctahedron]", "Cu3": "2 Rh at 2.58 Å, 8 Cu (2 at 2.58, 4 at 2.59 and 2 at 2.60 Å) and 2 Pt at 2.60 Å [cuboctahedron]"}, "shortest_distances_of_other_pairs_Å": {"Rh–Pt": 3.66, "Rh–Rh": 3.67, "Pt–Pt": 3.67}, "lowest_mixture_of_other_formulas": [{"formula": "PtCu7", "space_group": "Fm-3m", "share_of_atoms": 0.75, "formation_energy_eV_per_atom": -0.088, "structure_is_from": "Alexandria"}, {"formula": "PtCu3", "space_group": "Pm-3m", "share_of_atoms": 0.125, "formation_energy_eV_per_atom": -0.158, "structure_is_from": "the Materials Project"}, {"formula": "Rh", "share_of_atoms": 0.125}], "energy_above_that_mixture_meV_per_atom": 31}, "structure": {"cell": {"a": 3.669, "c": 7.318}, "sites": [["Rh", "1a", 0, 0, 0], ["Pt", "1b", 0, 0, 0.5], ["Cu", "1c", 0.5, 0.5, 0], ["Cu", "1d", 0.5, 0.5, 0.5], ["Cu", "4i", 0, 0.5, 0.2477]], "relaxed_in": "r²SCAN", "before_relaxation": {"source": "a calculated one from the Alexandria database", "space_group": "P4/mmm", "cell": {"a": 3.713, "c": 7.422}, "sites": [["Rh", "1a", 0, 0, 0], ["Pt", "1b", 0, 0, 0.5], ["Cu", "1c", 0.5, 0.5, 0], ["Cu", "1d", 0.5, 0.5, 0.5], ["Cu", "4i", 0, 0.5, 0.2481]]}}, "notes_on_the_results": {"notes": ["No lower state came from starting with parallel or opposed spins."]}, "run_times": {"relaxation_and_ground_state": ["The learned potential PET-MAD, first guess at the structure, which DFT may not use (8 atoms): 12 s on 4 vCPUs (AMD EPYC).", "r²SCAN single point, 12 runs: from 7 s (8 atoms, 400 k-points, light settings) to 34 s (16 atoms, 196 k-points, spin-polarised, light settings) on 4 vCPUs (AMD EPYC), summing to 3.2 min.", "r²SCAN single point (16 atoms, 250 k-points, spin-polarised, light settings): 17 s on 16 vCPUs (AMD EPYC).", "r²SCAN relaxation (8 atoms, 384 k-points, 5 steps): 18 s on 4 vCPUs (AMD EPYC).", "r²SCAN single point with band energies (8 atoms, 432 k-points, bands at 205 k-points): 24 s on 4 vCPUs (AMD EPYC).", "r²SCAN single point with density of states (8 atoms, 216 k-points, 1,728-point k-mesh for the density of states): 18 s on 4 vCPUs (AMD EPYC).", "r²SCAN+SOC single point with density of states (8 atoms, 216 k-points, 1,728-point k-mesh for the density of states): 22 s on 16 vCPUs (AMD EPYC).", "Together these used 28 vCPU-minutes."]}}